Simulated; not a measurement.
{"formula": "InGa2N3", "space_group": "Cmc2_1", "property": "point defect", "of": {"defect": "Ga on In's site"}, "method": {"name": "r²SCAN supercell at one k-point, searched from several starting structures in PBEsol, corrected for its size, and set against HSE06's band edges", "program": "VASP 6.6.1, with our DFT code for the band edges and the permittivity, and pydefect 0.10.1 for the correction", "known_error": "This sort of defect wasn't checked systematically, but donors' levels deeper than 0.1 eV were 0.4 eV from measured ones on average, and anion vacancies' 0.6 eV; formation energies were 0.5 eV off for Schottky and Frenkel pairs, nearly all in halides, and a like calculation of neutral oxygen vacancies was 0.8 eV off."}, "notes": ["Charges from +2 to −2 were calculated, in a supercell of 72 atoms whose images lie 9.9 Å apart. There, at one mean-value k-point, away from Γ, VASP relaxed 17 defect structures with PBEsol, and then, with r²SCAN, the best at each charge that the defect held. A relaxation stops, often at its first step in the second functional, once it is predicted to gain under 4 meV more in the first or 8 meV in the second, and that gain is counted. One that runs out of steps may have up to 50 meV left. The size correction (after Kumagai and Oba) uses a static permittivity of 10.6 to 12.0 by axis.", "An electron that might trap itself beside it wasn't sought. Only the nearest neighbours are listed, so longer bonds may be left out.", "The remaining notes are on the crystal's structure and ground state.", "The gap in r²SCAN is typically 20 to 30% too narrow, by our tests."], "caution": "Some of these results are doubtful; see the notes after them.", "values": {"host_band_gap_eV": 2.16, "stable_charges": [0], "transition_levels": [], "formation_energy_with_fermi_level_at_valence_band_top_eV": {"0": 0.23}, "formation_energy_with_fermi_level_in_mid_gap_eV": 0.23, "growth_for_these_energies": {"chemical_potentials_from_elements_at_0_K_eV": {"Ga": -1.11, "In": 0.0}, "in_equilibrium_with": ["the phases into which the crystal would decompose, in its place", "elemental In", "solid GaN from the Materials Project", "solid InN from the Materials Project"]}}, "structure": {"cell": {"a": 9.919, "b": 5.72, "c": 5.335}, "sites": [["In", "4a", 0, 0.1751, 0], ["Ga", "8b", 0.1705, 0.3366, 0.4968], ["N", "4a", 0, 0.1926, 0.5935], ["N", "8b", 0.1804, 0.3467, 0.1304]], "relaxed_in": "r²SCAN", "starting_structure": "a calculated one from the Materials Project"}, "ground_state": {"method": "r²SCAN", "program": "our DFT code", "energy_above_hull_meV_per_atom": 12, "magnetic_order": "none"}, "notes_on_the_results": {"notes": ["Aligned by the mean electrostatic potential, HSE06's valence-band top lies 0.53 eV below r²SCAN's, and its conduction-band bottom 0.23 eV above r²SCAN's, whose gap is 1.40 eV with the supercell's settings. Unless it is said below, a deep level stays put while those edges move, so its depth changes by that edge's shift.", "The defect is neutral at every Fermi level, with no level in the gap.", "At a charge of 0, it has 4 N at 1.99 Å, where In had 4 N at 2.16 Å.", "By these energies the crystal can't form from N₂ at 1000 K and 1 bar (−1.03 eV for N), so, of the growths that its competing phases allow, the one that needs the least of that gas is taken, whether or not it is the best. These energies put the crystal 12 meV per atom above its competing phases of other formulas, which is within the functional's error, so it is taken as level with them, which narrows the chemical potentials' range or fixes them.", "With the Fermi level at the valence-band top, the formation energy is 2.85 eV at a charge of +2. By these runs that charge is never stable, and in a larger cell the defect may not keep it."]}, "run_times": {"this_property": ["Our DFT code, r²SCAN single point (12 atoms, 72 k-points): 5 s on 4 vCPUs (Intel Xeon 6975P-C).", "Our DFT code, HSE06 single point (12 atoms, 90 k-points): 46 s on 16 vCPUs (AMD EPYC).", "Our DFT code, r²SCAN single point with band energies (12 atoms, 150 k-points, bands at 4 k-points): 10 s on 4 vCPUs (AMD EPYC 9R45).", "Our DFT code, r²SCAN DFPT Γ-point phonons, permittivity and Born charges with their ground state (12 atoms, 144 k-points, 576-point k-mesh for the density and further k-points of its own for the field's response): 6.2 min on 4 vCPUs (AMD EPYC).", "pydefect, finite-size charge corrections, 14 runs: 2 to 4 s each on 4 vCPUs (AMD EPYC), summing to 34 s.", "Its runs, timed or not, include those on the perfect crystal, and any on an element, but not those behind its hull of competing phases."]}}